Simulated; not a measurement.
{"step": "SiClN(C(CH3)(NCH3))(CH3)* → SiN(C(CH3)(NCH3))(CH3)* + Cl*", "face": "IrSi(011)", "about": "Part of a network of reactions for the thermal atomic layer deposition of IrSi on itself. The slab was cut from the crystal at rev-vdW-DF2's lattice (a = 5.556, b = 3.295, c = 6.265 Å), and is 7.4 Å thick, with its lowest 50% of atoms held and Si outermost. In rev-vdW-DF2 it had the lowest surface energy, by only 1 to 3%, of 38 endings of 9 low-index faces that aren't polar, each in its smallest cell, at chemical potentials midway between those of the film's equilibria with its two neighbouring solids. In rev-vdW-DF2's tests of this slab with Cl, CO and an adatom, a finer k-mesh than the energies' moved an energy of adsorption by up to 0.03 eV (1.6%), and more held layers by 0.07 eV (4.1%), where the percentages are of those energies' mean size.", "method": "Plane-wave PAW DFT in our DFT code. rev-vdW-DF2 made the structures and vibrations, from starts that learned potentials proposed, and r²SCAN+rVV10, optB88-vdW and RPBE are single points on those structures. optB88-vdW is close kin to rev-vdW-DF2, so their agreement shows little, and RPBE has no dispersion, so it binds large fragments too weakly. A star marks what is adsorbed. Each fragment is alone in its cell on a clean face, where a film that grows is crowded and rough. Energies are electronic, with no zero-point energy unless they say so. The slab is Ir48Si48, with its lowest 48 atoms held, in a cell of 1.57 nm² by 25 Å, with a dipole correction. Its k-mesh is 2×2 shifted for structures and 2×2 shifted for energies, which are extrapolated from a Gaussian smearing of 0.2 eV. Each energy had a search for lower electronic states. rev-vdW-DF2's also tested for a magnet, and the other methods have spin only where it found one. Wavenumbers are with the slab held still, so by the reduced mass the stretch of a bond to one of its atoms is too low, by up to about half where that atom is much the lighter. Reactants and products are each at their lowest found, and apart, from runs that aren't among those timed here. Atoms count as bonded within 1.22 times the sum of their covalent radii plus 0.1 Å, and hollows of different stacking aren't told apart.", "search": "The learned potential PET-MAD began 18 scans and 40 guesses with the bonds half made, and refined the lowest, which it also tried at 24 other places. Another learned potential climbed from 32 copies of the lowest tops. DFT tried 3 of the lowest paths, and a lower one may exist. Moves between sites and conformers are taken to be faster than the step. One calculator jumped between all these structures, which is the likely cause of any warning on its trajectory's energy.", "known_errors": ["Against 15 barriers of small molecules on Ru, Rh, Ir and NiAl, derived from measurements (three are those of functionals that match molecular beams, one of them RPBE), the mean absolute error was 0.41 eV (46% of the mean size) in rev-vdW-DF2, 0.50 (55%) in r²SCAN+rVV10, 0.35 (39%) in optB88-vdW and 0.16 (18%) in RPBE. On average rev-vdW-DF2 put the 7 from the gas 0.56 eV (77%) too low, the 5 splittings on the surface 0.29 eV (31%) too low and the 3 recombinations 0.28 eV (22%) too high. In rev-vdW-DF2, 29 differences between them of over 0.2 eV (0.87 on average) were 58% off, and 86% had the right sign. So rev-vdW-DF2 missed our pass mark (0.2 eV and 25%, with differences under 50% off and 85% right in sign). RPBE met it. Trends between faces are barely tested. No measured case had a halogen, a precursor or a large ligand, or was on Mo or a silicide.", "A random 162 steps were searched again on PET-MAD alone, about three times as hard and from another seed. In rev-vdW-DF2 its top was over 0.1 eV lower (about 14% of a typical barrier) in 24, and that much higher in 11. Only 10 of the lower ones were converged saddles that lead to the products, and those were at most 0.5 eV lower.", "As a test of the program alone, VASP made r²SCAN+rVV10 single points on the same structures for 1099 steps of smaller fragments without spin. Its barriers differed from our DFT code's by a mean 0.004 eV (0.6% of their mean size), and by at most 0.03."], "outcome": "The top is a saddle that was converged on DFT's forces, with a negative curvature along its mode. DFT relaxations from its two sides gave the structures before and after it. Those could stop at 0.05 eV/Å, so either may be a shelf and no true minimum.", "top_above_the_reactants_eV": {"rev-vdW-DF2": 0.5, "r²SCAN+rVV10": 0.57, "optB88-vdW": 0.58, "RPBE": 0.52, "range": "0.08 eV, 15% of their mean size (0.08 eV without RPBE)"}, "reaction_energy_eV": {"rev-vdW-DF2": -0.02, "r²SCAN+rVV10": -0.03, "optB88-vdW": 0.01, "RPBE": -0.34, "range": "0.35 eV, of values near zero (0.04 eV without RPBE)", "signs": "too near zero to tell"}, "rates": {"about": "By transition-state theory, at kT/h over the highest in free energy of the top and the two sides, with no tunnelling, diffusion or count of equivalent paths. Where two fragments meet, a constant is per site, and is to be multiplied by both coverages. The adsorbate's atoms vibrate harmonically on a rigid slab, with imaginary modes and those under 50 cm⁻¹ raised to that, which understates the entropy of what is loosely bound.", "°C": [200, 300, 400], "forward": {"rev-vdW-DF2_zero_point_change_to_the_top_eV": -0.02, "rev-vdW-DF2_prefactor_over_the_top_at_300_°C_per_s": "1.5e+12", "log10_rate_constant_per_s": {"rev-vdW-DF2": [7.0, 7.9, 8.5], "r²SCAN+rVV10": [6.2, 7.3, 8.0], "optB88-vdW": [6.2, 7.2, 8.0], "RPBE": [6.8, 7.7, 8.4], "range": [0.8, 0.7, 0.5], "range_without_RPBE": [0.8, 0.7, 0.5]}}, "backward": {"rev-vdW-DF2_zero_point_change_to_the_top_eV": 0.0, "rev-vdW-DF2_prefactor_over_the_top_at_300_°C_per_s": "5.9e+11", "log10_rate_constant_per_s": {"rev-vdW-DF2": [6.2, 7.2, 7.9], "r²SCAN+rVV10": [5.4, 6.5, 7.3], "optB88-vdW": [5.8, 6.8, 7.6], "RPBE": [2.7, 4.3, 5.4], "range": [3.5, 2.9, 2.5], "range_without_RPBE": [0.8, 0.7, 0.6]}}}, "in_rev-vdW-DF2": {"apart": {"SiClN(C(CH3)(NCH3))(CH3)*": "N to 1 Si; Si to 2 Ir", "SiN(C(CH3)(NCH3))(CH3)*": "N to 1 Si; Si to 4 Ir and 2 Si", "Cl*": "Cl to 1 Si"}, "along_the_path": {"before": {"eV_against_the_top_on_the_structures_mesh": -0.01, "parting_Si16–Cl17_Å": 2.21, "bonded": "N to 1 Si; Si to 2 Ir and 1 Si; Cl to 1 Si"}, "top": {"eV_against_the_top_on_the_structures_mesh": 0.0, "parting_Si16–Cl17_Å": 2.31, "bonded": "N to 1 Si; Si to 2 Ir and 2 Si; Cl to 1 Si"}, "after": {"eV_against_the_top_on_the_structures_mesh": -0.32, "parting_Si16–Cl17_Å": 3.46, "bonded": "N to 1 Si; Si to 3 Ir and 2 Si; Cl to 1 Si"}}, "at_the_top": {"bonds_to_the_slab_Å": {"N5–Si(s)": [1.86], "Si16–Ir(s)": [2.34, 2.39], "Si16–Si(s)": [2.82, 2.84], "Cl17–Si(s)": [2.49]}, "own_bonds_Å": {"C1–N5": 1.47, "N5–C6": 1.33, "C6–C7": 1.5, "C6–N11": 1.35, "N11–C12": 1.48, "N11–Si16": 1.83, "Si16–Cl17": 2.31}, "bader_charge_e": 0.17, "bader_charges_e": {"C1": 0.3, "N5": -1.38, "C6": 1.03, "C7": 0.02, "N11": -1.4, "C12": 0.32, "Si16": 1.67, "Cl17": -0.68}, "work_function_eV": {"clean": 4.95, "with_it": 3.76}, "d_band_centre_of_the_bonded_atoms_when_clean_eV": -2.11, "largest_move_of_a_slab_atom_Å": 0.23, "wavenumbers_cm-1": "38 53 72 89 114 131 153 168 181 204 218 221 262 279 323 331 394 412 463 532 570 665 848 966 1003 1024 1085 1092 1116 1144 1156 1349 1372 1386 1412 1417 1428 1442 1445 1455 1467 1518 2922 2937 2953 2991 3000 3008 3020 3024 3079", "structure_Å": "C1 0.00 0.00 2.49; H2 0.32 0.67 3.30; H3 0.69 0.14 1.65; H4 0.06 -1.05 2.82; N5 -1.36 0.34 2.03; C6 -2.37 0.28 2.90; C7 -2.14 -0.30 4.26; H8 -2.97 -0.08 4.95; H9 -1.22 0.11 4.70; H10 -2.01 -1.39 4.20; N11 -3.61 0.69 2.55; C12 -4.77 0.18 3.30; H13 -4.97 0.77 4.21; H14 -5.65 0.23 2.65; H15 -4.62 -0.88 3.57; Si16 -3.97 1.68 1.05; Cl17 -5.37 3.06 2.27; Si(s) -1.53 0.54 0.20; Si(s) -4.59 2.46 -1.61; Ir(s) -3.95 0.18 -0.76; Ir(s) -2.41 2.74 -0.41; Si(s) -6.31 3.59 0.03"}}, "doubts": ["Some of these results are doubtful; see the notes after them."], "notes_on_the_results": {"doubts": ["On a rigid slab the saddle has no imaginary mode, so its lowest one is left out of the rates."]}, "run_times": ["a search for a fragment's poses with the learned potential PET-MAD (113 atoms): 2,568 s on 16 vCPUs (Intel Xeon).", "a search for a step's saddles with the learned potential PET-MAD (113 atoms): 1,215 s on 16 vCPUs (Intel Xeon).", "rev-vdW-DF2 search for a saddle and its ends in our DFT code, with the learned potential PET-MAD choosing the steps (113 atoms): 877 s on 16 vCPUs (AMD EPYC).", "rev-vdW-DF2 relaxation of a slab in our DFT code (96 atoms): 55 s on 16 vCPUs (AMD EPYC).", "rev-vdW-DF2 single point on a slab in our DFT code, with a search for lower electronic states, 3 runs (96 to 113 atoms): 29 to 382 s each on 16 vCPUs (AMD EPYC, Intel Xeon).", "r²SCAN+rVV10 single point on a slab in our DFT code, with a search for lower electronic states, 2 runs (96 to 113 atoms): 116 to 518 s each on 16 vCPUs (AMD EPYC, Intel Xeon).", "optB88-vdW single point on a slab in our DFT code, with a search for lower electronic states, 2 runs (96 to 113 atoms): 31 to 744 s each on 16 vCPUs (AMD EPYC, Intel Xeon).", "RPBE single point on a slab in our DFT code, with a search for lower electronic states, 2 runs (96 to 113 atoms): 21 to 139 s each on 16 vCPUs (AMD EPYC, Intel Xeon).", "searches for saddles and their ends with a learned potential, and not DFT (113 atoms): 34 s on one shared H100.", "rev-vdW-DF2 force constants of an adsorbate by finite differences in our DFT code, 3 runs (113 atoms): 601 to 1,853 s each on 16 vCPUs (AMD EPYC, Intel Xeon)."]}